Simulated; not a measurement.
{"formula": "Rb5PuO4", "space_group": "P-1", "property": "electric field gradients and quadrupole couplings", "method": {"name": "r²SCAN+rVV10", "program": "dft", "known_error": "In our tests on 74 crystals, none a known magnet or with a U, 83 quadrupole couplings lay typically 10% from the measured ones, but small ones can be far off, and in four salts with nearly degenerate d orbitals Fe's Mössbauer splittings were mostly 1.6 to 3 times too large."}, "notes": ["The gradients are for atoms at rest. Vzz is the tensor's principal value of largest size. A coupling is the size of eQVzz/h, for the isotope's tabulated quadrupole moment Q (Stone, IAEA, INDC(NDS)-0833, 2021). A site's number counts its element's sites in the structure's order.", "Spin–orbit coupling is left out, which can move the gradients at and beside Pu. In our tests it moved some heavy elements' by next to nothing, and Bi's in Bi₂Se₃ by over half.", "The gradients are those of the magnetic state, whose order, uneven filling of the orbitals or slight distortion can give a site a gradient or an asymmetry that the structure's symmetry forbids. Where it makes a site's atoms differ, the largest is given. An NQR line leaves out the hyperfine field of that order, which would split it.", "The remaining notes are on the crystal's structure and ground state.", "A partly filled 5f shell has several states in r²SCAN, and a calculation can end in one that is up to 0.1 eV per atom above the lowest, with another gap and another ranking of the magnetic orders. An order of the 5f electrons can distort a crystal far more here than it really does: in our tests it strained a cubic one by 3.5%.", "r²SCAN puts the filled 5f levels of plutonium too high and the empty ones too low, so the real gap may be much wider than r²SCAN's, as it was by 1.5 to 2 eV in our tests of three dioxides.", "The ground state's two gaps alone don't show whether spin–orbit coupling has inverted the bands.", "With spin–orbit coupling a gap in r²SCAN+rVV10 is usually too narrow, unless the bands are inverted, so it needn't be nearer the real one than the gap without.", "r²SCAN+rVV10 can choose the wrong magnetic order, or give one to a crystal that really has none."], "caution": "Some of these results are doubtful; see the notes after them.", "structure": {"cell": {"a": 3.691, "b": 7.633, "c": 10.235, "alpha": 90.14, "beta": 96.28, "gamma": 90}, "sites": [["Rb", "1a", 0, 0, 0], ["Rb", "2i", 0.416, 0.2686, 0.7231], ["Rb", "2i", 0.416, 0.7293, 0.723], ["Pu", "1c", 0, 0.5, 0], ["O", "2i", 0.063, 0.5008, 0.2085], ["O", "2i", 0.5, 0.3003, 0.0001]], "relaxed_in": "r²SCAN+rVV10", "starting_structure": "a calculated one from the Alexandria database"}, "values": {"sites": {"Rb1": {"Vzz_1e21_V_per_m2": 15.2, "asymmetry": 0.66, "Vzz_axis": "at 90° to its shortest bond (to O)", "isotope": "87Rb", "quadrupole_coupling_size_MHz": 48.9, "highest_NQR_line_MHz": 26.2}, "Rb2": {"Vzz_1e21_V_per_m2": -7.89, "asymmetry": 0.97, "Vzz_axis": "at 50° to its shortest bond (to O)", "isotope": "87Rb", "quadrupole_coupling_size_MHz": 25.5, "highest_NQR_line_MHz": 14.6}, "Rb3": {"Vzz_1e21_V_per_m2": -7.84, "asymmetry": 0.97, "isotope": "87Rb", "quadrupole_coupling_size_MHz": 25.3, "highest_NQR_line_MHz": 14.5}, "Pu": {"Vzz_1e21_V_per_m2": null}, "O1": {"Vzz_1e21_V_per_m2": 1.71, "asymmetry": 0.13, "isotope": "17O", "quadrupole_coupling_size_MHz": 1.06, "highest_NQR_line_MHz": 0.317}, "O2": {"Vzz_1e21_V_per_m2": -1.9, "asymmetry": 0.35, "isotope": "17O", "quadrupole_coupling_size_MHz": 1.18, "highest_NQR_line_MHz": 0.345}}}, "ground_state": {"method": "r²SCAN+rVV10", "program": "dft", "energy_above_hull_meV_per_atom": 40, "magnetic_order": "antiferromagnetic"}, "notes_on_the_results": {"notes": ["In 10²¹ V/m², Vzz comes out as +42.3 (asymmetry 0.33) at Pu. That isn't given as a value, since the f shell may be partly filled, and this calculation can't be relied on for which of its orbitals are filled.", "Where the asymmetry is near 1, Vzz's sign and axis say little.", "The remaining notes are on the crystal's structure and ground state.", "The crystal's structure is within 0.1 Å of space group P2/m.", "The crystal's relaxation began in space group C2/m with 10 atoms in the primitive cell, and didn't keep that symmetry.", "The ground state's moments on plutonium are the spins alone, without the orbital moments that spin–orbit coupling brings. The real moments on plutonium, and their order, may be quite different, or they may vanish."]}, "run_times": {"this_property": ["r²SCAN+rVV10 single point with electric field gradients (20 atoms, 72 k-points, spin-polarised): 64 s on 16 vCPUs (Intel Xeon)."]}}